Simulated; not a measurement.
{"material": "amorphous SiO₂/largely crystalline HfO₂ with an oxide layer of 75% Al and 25% Po", "family": "dipole layers between amorphous silica and largely crystalline hafnia", "design": {"dopant": "Po", "codopant": "Al", "share": 75}, "added_cations_1e14_per_cm2": {"Al": 5.44, "Po": 1.81}, "method": "Learned potentials made this structure. NEP89 quenched the two films, and PET-MAD relaxed them, and then, with every mass set to 25 u, melted the middle of the stack at 5000 K, held it at 3200 K for 4.5 ps, cooled it to 1400 K in 9 ps and then to 100 K, and relaxed it. r²SCAN at 500 eV (PAW, Γ point, dipole correction) then relaxed it for up to 12 steps, towards 0.12 eV/Å. Atoms tagged 0 stayed where the potentials put them, and those tagged 2 moved as one body. The undoped stacks' and crystalline oxides' values were calculated beforehand in the DFT code, with the same PAW files. A threshold shift is the vacuum step of a blank, which is the same stack with a layer of HfO₂, less this stack's.", "check_against_measurements": "This method missed its check: for six elements, differences between mean shifts were 0.32 V off, where 0.25 was allowed and predicting no change gives 0.44. That supports a large change's direction, and not its size. The other quantities are unchecked. Measured with Al alone, in other stacks: +40 mV for each 10¹⁴/cm² (Suarez-Segovia et al., IEEE Electron Device Letters), and +0.12 V for 0.56 nm of its oxide (Zheng et al., IEEE Transactions on Electron Devices, 2022). No measured shift was compared for Po.", "limits": "There is no silicon channel, gate metal or fixed charge, and the layer was put at the interface by hand. The potentials have no explicit long-range electrostatics. PET-MAD's energies favour large dipoles more than r²SCAN's do, so it probably exaggerates differences between layers. The slab's free faces can set its gap. The melt's height is fixed by an assumed volume for each oxide, which the added thickness mostly repeats.", "note": "This is one small glass. Its step scatters from glass to glass by 0.6 to 1.2 V, depending on the layer, so only the mean of many is a prediction. A state's shares are as the DFT code divides it among the atoms, and another division would give other shares.", "zero_of_the_shifts": "The blank only adds HfO₂ to HfO₂, which should shift nothing, yet its vacuum step lies 0.26 ± 0.05 V from that of the stack with no layer, for an unknown cause. So the zero of these shifts is unsure by about that much, and those from the blank were mostly more negative than the measured ones.", "threshold_shift_of_all_cells_V": {"mean": -0.368, "standard_error": 0.079, "cells": 126, "mean_from_the_stack_with_no_layer": -0.106}, "r2SCAN": {"vacuum_step_hafnia_less_silica_eV": -1.508, "slab_gap_eV": 3.408, "highest_filled_state_shares": {"O": 0.95, "Si": 0.0, "Hf": 0.04, "Al": 0.0, "Po": 0.0}, "lowest_empty_state_shares": {"O": 0.47, "Si": 0.02, "Hf": 0.06, "Al": 0.01, "Po": 0.45}, "threshold_shift_V": -0.187, "largest_force_left_eV_per_angstrom": 0.718, "dopants": {"Al": {"effective_coordination_number": 4.07, "oxygen_bond_angstrom": 1.782, "share_of_its_oxygens_on_Si": 0.25, "share_of_its_oxygens_on_Hf": 0.55}, "Po": {"effective_coordination_number": 3.18, "oxygen_bond_angstrom": 2.041, "share_of_its_oxygens_on_Si": 0.29, "share_of_its_oxygens_on_Hf": 0.57}}, "Si_O_Si_bridges": 44, "oxygens_on_one_Si": 8, "O_O_bonds": 0}, "structure_from_the_learned_potentials": {"cell_angstrom": [10.5, 10.5, 29.0], "elements": "O O O O O Si Si O O O O O O O Si O O Si O O O Si Si Si Si O O Si O O O Si O Si O O O O O O O Si O O O Si O Si O O Si Si O O Si O Si O O Si Si O O O Si O Si O O Si O Si O O O O Hf Hf O Hf Hf O O O O O O O O Hf O O Hf Hf O Hf O Hf Hf O O O Hf O Hf Hf O Hf O Hf O O O O Hf O Hf Hf O Hf O Hf O Hf O O O O O O O O O O O O O O O Hf Hf Hf O O O Al O Al Po Al O O O Po O Al O O O Al Al O O O O", "tags": "000100001100000111100001011101001111100100100110101111101101001110011110211212212211111222212122211111211222112122121222111211122212112221212112111111111111111111111", "positions_angstrom": [[8.595, 2.858, 5.357], [7.49, 2.323, 7.668], [4.572, 2.184, 7.952], [3.51, 7.618, 13.176], [8.938, 7.068, 8.609], [7.246, 3.088, 6.259], [4.482, 1.883, 6.363], [7.182, 4.684, 6.541], [8.222, 3.553, 12.401], [4.765, 0.09, 9.507], [0.291, 10.341, 8.022], [3.583, 8.041, 5.906], [9.866, 8.601, 6.316], [5.073, 6.066, 6.47], [10.054, 2.414, 5.96], [10.258, 4.797, 11.73], [2.23, 5.517, 12.099], [4.643, 1.727, 9.482], [3.22, 2.14, 10.142], [5.875, 2.416, 5.679], [7.478, 7.368, 6.507], [3.532, 6.531, 6.51], [8.811, 2.454, 8.59], [4.119, 7.305, 14.668], [6.568, 6.095, 7.044], [8.798, 3.654, 9.69], [0.24, 7.362, 11.8], [3.722, 5.002, 11.576], [2.935, 6.519, 8.03], [4.859, 6.171, 11.554], [10.207, 0.818, 5.622], [3.209, 9.513, 6.493], [3.44, 4.751, 9.985], [10.057, 8.837, 11.951], [2.313, 10.317, 10.554], [4.234, 0.734, 12.11], [8.973, 1.135, 9.482], [2.65, 5.409, 5.696], [6.499, 6.269, 8.665], [5.802, 2.211, 10.532], [4.184, 0.282, 6.118], [2.167, 3.931, 6.237], [1.057, 5.866, 9.747], [8.343, 9.506, 8.135], [10.048, 2.59, 7.57], [7.667, 6.835, 9.632], [6.015, 2.032, 13.358], [9.527, 10.202, 9.032], [8.019, 5.816, 10.839], [0.786, 3.398, 5.534], [4.479, 7.698, 11.881], [2.812, 1.158, 11.376], [9.94, 9.465, 10.434], [3.843, 8.276, 10.504], [0.863, 5.949, 11.361], [2.064, 4.099, 7.871], [3.48, 9.597, 9.651], [0.3, 9.586, 13.147], [1.741, 9.798, 5.898], [8.795, 4.411, 11.112], [8.673, 8.107, 7.34], [3.147, 9.31, 8.096], [7.35, 1.178, 17.605], [5.782, 8.543, 12.336], [7.107, 9.082, 11.612], [3.262, 2.797, 5.832], [2.335, 5.307, 8.942], [7.182, 8.262, 10.217], [6.93, 0.181, 11.644], [5.781, 1.315, 11.941], [8.465, 8.665, 12.425], [0.245, 10.005, 6.432], [3.952, 2.765, 23.576], [3.59, 5.984, 15.424], [4.97, 4.886, 17.732], [1.511, 2.764, 23.636], [8.787, 1.152, 19.532], [2.66, 4.513, 23.211], [9.16, 8.013, 21.622], [8.947, 8.062, 19.529], [0.072, 6.263, 22.112], [9.201, 9.768, 23.572], [5.028, 9.81, 19.908], [2.447, 9.759, 19.923], [5.735, 7.094, 14.481], [2.479, 6.239, 19.191], [9.297, 0.116, 15.295], [9.2, 2.768, 23.575], [6.759, 2.765, 23.629], [2.659, 1.013, 23.21], [6.44, 1.016, 21.811], [7.814, 6.268, 19.667], [7.906, 4.515, 23.203], [6.54, 6.352, 18.089], [1.511, 9.762, 23.635], [0.074, 2.765, 22.106], [9.163, 1.022, 21.618], [1.055, 9.582, 18.339], [3.591, 0.914, 19.45], [9.939, 1.45, 17.775], [10.256, 6.213, 20.098], [0.049, 4.64, 18.142], [2.659, 8.012, 23.212], [3.153, 3.212, 14.795], [1.11, 2.796, 18.33], [5.322, 6.266, 22.102], [6.436, 4.516, 21.812], [7.907, 8.014, 23.204], [1.9, 0.771, 14.877], [6.237, 3.014, 17.653], [3.912, 1.016, 21.624], [7.545, 4.441, 17.92], [6.76, 6.266, 23.628], [3.953, 9.768, 23.582], [6.309, 9.735, 18.124], [3.911, 8.019, 21.625], [3.737, 4.531, 19.353], [7.909, 1.016, 23.202], [1.188, 1.014, 21.82], [0.075, 9.763, 22.105], [7.723, 9.939, 19.642], [8.899, 4.479, 19.521], [10.319, 2.762, 19.969], [5.322, 2.765, 22.103], [2.782, 8.69, 17.795], [4.556, 0.449, 17.608], [7.744, 2.787, 19.757], [1.186, 4.516, 21.825], [1.513, 6.263, 23.643], [3.955, 6.266, 23.579], [7.715, 8.163, 17.978], [6.76, 9.766, 23.63], [2.508, 2.779, 19.779], [10.223, 9.825, 19.895], [9.157, 4.521, 21.619], [3.909, 4.519, 21.622], [9.201, 6.264, 23.583], [5.019, 2.732, 19.329], [1.188, 8.009, 21.823], [3.05, 10.172, 16.282], [5.321, 9.766, 22.106], [3.762, 8.017, 19.461], [6.519, 9.517, 16.075], [6.438, 8.016, 21.813], [8.192, 2.775, 15.621], [1.83, 2.332, 14.046], [5.34, 3.386, 15.803], [0.796, 6.192, 18.686], [7.413, 8.032, 15.109], [8.746, 1.269, 16.401], [2.054, 0.952, 17.954], [5.228, 7.949, 18.073], [7.45, 6.357, 16.253], [9.049, 4.005, 14.289], [4.98, 6.207, 19.966], [4.812, 3.097, 14.032], [4.304, 3.887, 12.542], [1.822, 1.884, 12.374], [0.07, 7.763, 18.227], [3.77, 4.39, 16.171], [0.402, 10.205, 14.781], [3.88, 8.744, 15.357], [2.633, 3.954, 17.516], [1.058, 9.489, 16.28], [0.261, 3.04, 14.47]]}, "structure_after_r2SCAN": {"cell_angstrom": [10.5, 10.5, 29.0], "elements": "O O O O O Si Si O O O O O O O Si O O Si O O O Si Si Si Si O O Si O O O Si O Si O O O O O O O Si O O O Si O Si O O Si Si O O Si O Si O O Si Si O O O Si O Si O O Si O Si O O O O Hf Hf O Hf Hf O O O O O O O O Hf O O Hf Hf O Hf O Hf Hf O O O Hf O Hf Hf O Hf O Hf O O O O Hf O Hf Hf O Hf O Hf O Hf O O O O O O O O O O O O O O O Hf Hf Hf O O O Al O Al Po Al O O O Po O Al O O O Al Al O O O O", "tags": "000100001100000111100001011101001111100100100110101111101101001110011110211212212211111222212122211111211222112122121222111211122212112221212112111111111111111111111", "positions_angstrom": [[8.595, 2.858, 5.357], [7.49, 2.323, 7.668], [4.572, 2.184, 7.952], [3.408, 7.682, 13.049], [8.938, 7.068, 8.609], [7.246, 3.088, 6.259], [4.482, 1.883, 6.363], [7.182, 4.684, 6.541], [8.041, 3.675, 12.342], [4.758, 0.084, 9.52], [0.291, 10.341, 8.022], [3.583, 8.041, 5.906], [9.866, 8.601, 6.316], [5.073, 6.066, 6.47], [10.054, 2.414, 5.96], [10.19, 4.793, 11.669], [2.181, 5.49, 12.071], [4.604, 1.713, 9.479], [3.138, 2.082, 10.066], [5.875, 2.416, 5.679], [7.478, 7.368, 6.507], [3.532, 6.531, 6.51], [8.811, 2.454, 8.59], [3.536, 7.428, 14.667], [6.568, 6.095, 7.044], [8.734, 3.683, 9.651], [0.225, 7.343, 11.804], [3.66, 4.956, 11.558], [2.935, 6.519, 8.03], [4.82, 6.096, 11.611], [10.207, 0.818, 5.622], [3.209, 9.513, 6.493], [3.433, 4.732, 9.968], [9.977, 8.782, 11.878], [2.277, 10.231, 10.52], [4.047, 0.739, 12.129], [8.996, 1.142, 9.5], [2.65, 5.409, 5.696], [6.499, 6.269, 8.665], [5.707, 2.18, 10.596], [4.184, 0.282, 6.118], [2.167, 3.931, 6.237], [1.05, 5.873, 9.73], [8.343, 9.506, 8.135], [10.048, 2.59, 7.57], [7.644, 6.875, 9.611], [5.814, 1.958, 13.443], [9.527, 10.202, 9.032], [7.998, 5.888, 10.829], [0.786, 3.398, 5.534], [4.473, 7.634, 11.87], [2.664, 1.134, 11.301], [9.897, 9.383, 10.372], [3.971, 8.267, 10.477], [0.813, 5.922, 11.336], [2.064, 4.099, 7.871], [3.494, 9.571, 9.642], [0.095, 9.678, 13.018], [1.741, 9.798, 5.898], [8.715, 4.447, 11.063], [8.673, 8.107, 7.34], [3.147, 9.31, 8.096], [6.662, 1.418, 17.291], [5.834, 8.34, 12.474], [7.037, 9.031, 11.6], [3.262, 2.797, 5.832], [2.335, 5.307, 8.942], [7.067, 8.288, 10.172], [6.733, 0.099, 11.73], [5.614, 1.285, 11.999], [8.4, 8.578, 12.353], [0.245, 10.005, 6.432], [3.023, 3.032, 23.211], [2.888, 6.06, 15.197], [4.301, 5.081, 17.486], [0.581, 3.031, 23.272], [7.96, 1.353, 19.16], [1.73, 4.78, 22.846], [8.231, 8.28, 21.257], [8.073, 8.326, 19.122], [-0.858, 6.53, 21.747], [8.271, 10.035, 23.207], [4.153, 10.057, 19.551], [1.543, 10.104, 19.637], [5.133, 7.263, 15.126], [1.64, 6.498, 18.792], [8.558, 0.172, 14.942], [8.271, 3.035, 23.21], [5.829, 3.032, 23.264], [1.73, 1.28, 22.845], [5.51, 1.283, 21.446], [6.966, 6.582, 19.064], [6.976, 4.782, 22.838], [5.958, 6.585, 17.283], [0.581, 10.029, 23.27], [-0.856, 3.032, 21.741], [8.233, 1.289, 21.254], [0.222, 9.937, 18.064], [2.756, 1.178, 19.142], [9.239, 1.401, 17.468], [9.376, 6.462, 19.71], [-0.702, 4.911, 17.765], [1.73, 8.279, 22.847], [2.815, 3.182, 14.589], [0.348, 3.046, 17.965], [4.392, 6.533, 21.737], [5.506, 4.783, 21.448], [6.977, 8.281, 22.839], [1.183, 1.005, 14.697], [5.551, 3.232, 17.64], [2.983, 1.283, 21.26], [6.882, 4.704, 17.438], [5.83, 6.533, 23.263], [3.023, 10.035, 23.217], [5.464, 9.97, 17.752], [2.982, 8.286, 21.26], [2.918, 4.818, 19.036], [6.98, 1.283, 22.837], [0.258, 1.281, 21.456], [-0.854, 10.03, 21.74], [6.844, 10.131, 19.286], [8.104, 4.769, 19.104], [9.414, 3.015, 19.547], [4.392, 3.032, 21.738], [2.047, 9.037, 17.552], [3.834, 0.788, 17.302], [6.871, 3.06, 19.277], [0.256, 4.783, 21.46], [0.583, 6.53, 23.278], [3.026, 6.533, 23.214], [7.023, 8.535, 17.393], [5.831, 10.033, 23.265], [1.612, 3.066, 19.466], [9.321, 10.103, 19.574], [8.228, 4.788, 21.255], [2.979, 4.786, 21.257], [8.271, 6.532, 23.219], [4.176, 2.998, 19.236], [0.258, 8.277, 21.458], [2.339, 10.4, 16.037], [4.392, 10.033, 21.742], [2.997, 8.232, 19.121], [5.726, 9.957, 15.706], [5.508, 8.283, 21.448], [7.951, 2.971, 15.381], [1.414, 2.488, 13.8], [4.9, 3.56, 15.672], [-0.036, 6.49, 18.317], [6.857, 8.505, 14.92], [8.03, 1.364, 16.076], [1.323, 1.238, 17.608], [4.562, 8.126, 17.789], [7.437, 6.704, 15.782], [8.76, 4.302, 14.193], [4.025, 6.468, 19.686], [4.541, 3.038, 13.992], [4.198, 3.79, 12.462], [1.591, 1.902, 12.178], [-0.723, 8.084, 17.942], [3.197, 4.474, 15.914], [-0.243, 10.395, 14.558], [3.039, 8.873, 15.141], [1.952, 4.109, 17.172], [0.336, 9.701, 16.044], [0.015, 3.454, 14.272]]}, "run_times": ["melt and quench of 2 cells with the learned potential PET-MAD, 64 runs (165 atoms): 3,810 to 7,407 s each on 4 vCPUs (AMD EPYC).", "r²SCAN relaxation, 127 runs (165 atoms): 298 to 1,766 s each on 16 vCPUs (AMD EPYC, Intel Xeon).", "HSE06 single point, 4 runs (165 atoms): 636 to 881 s each on 16 vCPUs (AMD EPYC, Intel Xeon)."]}